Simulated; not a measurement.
{"formula": "K2CuAs", "space_group": "Cmcm", "property": "Seebeck coefficient against doping and temperature", "of": {"carriers": "holes"}, "method": {"name": "Boltzmann equation at a constant relaxation time, on r²SCAN's bands with spin–orbit coupling and without rVV10", "program": "The DFT code and BoltzTraP2 26.3.1", "known_error": "In our only tests with gaps over 1 eV in r²SCAN, on three oxides and TiCoSb, whose gaps reach 2.2 eV, it fell short of all 14 measured coefficients, typically by a third."}, "notes": ["BoltzTraP2 interpolated the bands from 210 k-points that symmetry leaves distinct, and misses further points near the edges by about 1 meV.", "Each mass is that of one parabolic band with as many holes and the same conductivity or Seebeck coefficient.", "The values without an axis are for grains of all orientations side by side.", "While one sign of carrier conducts, the coefficient depends on how the relaxation time changes with energy, and not on its length. The second set of values has scattering in proportion to the density of states, which in doped crystals missed measurements by more, nearly always falling short, and sometimes had the wrong sign.", "Doping only moves the Fermi level in the static crystal's bands, which is crude at 10²¹ per cm³. Phonon drag and polarons are left out, and whether the crystal can be so doped or so heated isn't calculated.", "The remaining notes are on the crystal's structure and ground state.", "The gap in r²SCAN+rVV10 is typically 20 to 30% too narrow, by our tests."], "caution": "Some of these results are doubtful; see the notes after them.", "values": {"net_doping_per_cm3": [1e+18, 1e+19, 1e+20, 1e+21], "seebeck_coefficient_microvolt_per_K": {"300 K": [636, 440, 256, 119], "600 K": [754, 556, 360, 175], "900 K": [772, 604, 406, 213]}, "seebeck_coefficient_with_scattering_by_density_of_states_microvolt_per_K": {"300 K": [534, 337, 152, 49], "600 K": [668, 470, 278, 125], "900 K": [370, 545, 354, 180]}, "seebeck_coefficient_by_axis_microvolt_per_K": {"a": {"300 K": [575, 377, 188, 48], "600 K": [685, 487, 292, 121], "900 K": [703, 554, 357, 176]}, "b": {"300 K": [658, 462, 276, 116], "600 K": [738, 539, 342, 143], "900 K": [759, 574, 376, 177]}, "c": {"300 K": [652, 455, 271, 138], "600 K": [784, 586, 390, 206], "900 K": [792, 630, 432, 237]}}, "conductivity_over_relaxation_time_1e18_per_ohm_m_s": {"300 K": [0.0097, 0.096, 0.92, 7.2], "600 K": [0.007, 0.07, 0.68, 6.1], "900 K": [0.0059, 0.057, 0.57, 5.3]}, "conductivity_over_relaxation_time_by_axis_1e18_per_ohm_m_s": {"a": {"300 K": [0.0067, 0.066, 0.57, 2.2], "600 K": [0.0027, 0.027, 0.26, 1.7], "900 K": [0.0018, 0.017, 0.17, 1.3]}, "b": {"300 K": [0.01, 0.1, 1.0, 9.5], "600 K": [0.0078, 0.078, 0.77, 6.7], "900 K": [0.0058, 0.057, 0.57, 5.0]}, "c": {"300 K": [0.012, 0.12, 1.1, 9.9], "600 K": [0.01, 0.1, 1.0, 9.9], "900 K": [0.01, 0.098, 0.98, 9.6]}}, "undoped_seebeck_coefficient_microvolt_per_K": {"900 K": -670}, "undoped_seebeck_coefficient_with_scattering_by_density_of_states_microvolt_per_K": {"900 K": -760}, "undoped_seebeck_coefficient_by_axis_microvolt_per_K": {"a": {"900 K": -728}, "b": {"900 K": -488}, "c": {"900 K": -702}}, "undoped_conductivity_over_relaxation_time_1e18_per_ohm_m_s": {"900 K": 0.0025}, "undoped_conductivity_over_relaxation_time_by_axis_1e18_per_ohm_m_s": {"a": {"900 K": 0.0012}, "b": {"900 K": 0.0013}, "c": {"900 K": 0.0051}}, "undoped_carriers_of_each_sign_per_cm3": {"900 K": 4e+16}, "fermi_level_below_the_valence_band_top_eV": {"300 K": [-0.12, -0.06, 0.0, 0.09], "600 K": [-0.32, -0.2, -0.08, 0.06], "900 K": [-0.54, -0.36, -0.18, 0.01]}, "conductivity_mass_in_electron_masses": {"300 K": [2.9, 2.9, 3.1, 3.9], "600 K": [4.0, 4.1, 4.1, 4.6], "900 K": [4.9, 4.9, 4.9, 5.3]}, "seebeck_mass_in_electron_masses": {"300 K": [3.0, 3.1, 3.3, 4.5], "600 K": [3.8, 3.8, 3.8, 3.9], "900 K": [3.6, 3.6, 3.6, 3.6]}, "highest_power_factor_over_relaxation_time_1e10_W_per_m_K2_s": {"300 K": 10, "600 K": 19, "900 K": 24}, "doping_at_that_power_factor_per_cm3": {"300 K": 9e+20, "600 K": 1e+21, "900 K": 1e+21}, "seebeck_coefficient_at_that_power_factor_microvolt_per_K": {"300 K": 128, "600 K": 175, "900 K": 213}, "gap_of_these_bands_eV": 1.35}, "structure": {"cell": {"a": 9.944, "b": 7.527, "c": 5.786}, "sites": [["K", "8g", 0.169, 0.3544, 0.25], ["Cu", "4a", 0, 0, 0], ["As", "4c", 0, 0.7589, 0.25]], "relaxed_in": "r²SCAN+rVV10", "starting_structure": "a calculated one from the Materials Project"}, "ground_state": {"method": "r²SCAN+rVV10", "program": "dft", "energy_above_hull_meV_per_atom": 0, "magnetic_order": "none"}, "notes_on_the_results": {"notes": ["The undoped crystal's own electrons and holes change the coefficient by 10 μV/K or more up to 10¹⁸ per cm³ at 900 K, and the second set's often at heavier doping and lower temperature too. Those values hang on the gap, and on giving electrons and holes the same relaxation time. r²SCAN usually makes a gap too narrow. HSE06 gives these bands a gap of 1.87 eV.", "The bands have a gap of 1.35 eV, against a gap of 1.36 eV without spin–orbit coupling.", "Within 0.3 eV of their top, the valence bands have maxima at the zone-boundary point k = (1, 0, 0) (one valley). Here k is in the reciprocal axes of the conventional cell. Valleys with a barrier of under 15 meV between them count as one.", "The undoped values hang on the gap, and the coefficient above all on the assumption that electrons and holes have the same relaxation time. At 900 K they hold only for a perfect crystal, since a real one's defects can outnumber so few carriers. At 300 and 600 K the gap is too wide for the sums to give them.", "The highest power factor is sought among the dopings of 10¹⁷ to 10²¹ per cm³ that give the coefficient the carriers' own sign, and leave the Fermi level within 0.5 eV of the gap. At 600 and 900 K it is still rising at one of those limits."]}, "run_times": {"this_property": ["r²SCAN single point, 2 runs (8 atoms): 8 s (48 k-points) and 16 s (180 k-points) on 4 vCPUs (AMD EPYC).", "r²SCAN single point with band energies, 2 runs (8 atoms, 48 k-points): 8 s (bands at 8 k-points) and 15 s (bands at 70 k-points) on 4 vCPUs (AMD EPYC).", "r²SCAN+SOC single point with band energies, 3 runs (8 atoms, 48 k-points): from 10 s (bands at 39 k-points) to 24 s (bands at 130 k-points) on 16 vCPUs (AMD EPYC), summing to 49 s.", "BoltzTraP2, band interpolation and Boltzmann transport (8 atoms, 7 bands, 210 irreducible k-points): 4 s on 4 vCPUs (AMD EPYC).", "BoltzTraP2, band interpolation and search for valleys (8 atoms, 7 bands, 210 irreducible k-points): 2 s on 4 vCPUs (AMD EPYC).", "Together these used 17 vCPU-minutes."]}}